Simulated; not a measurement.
{"formula": "Ba2PdAuAl4", "space_group": "Amm2", "property": "optical response and colour of a metal", "method": {"name": "r²SCAN", "program": "dft", "known_error": "In our tests on 21 metals, its reflectance near 633 nm missed the measured one by 4 percentage points in the median, but by 19 to 28 in copper, TiN and AuAl₂, and in an earlier test by 38 in VN."}, "notes": ["The spectrum is that of independent particles, without local fields or spin–orbit coupling. The free electrons' damping isn't calculated, but taken as 0.1 eV. The transitions between bands are smeared by 0.1 eV, and their lifetimes, which would smooth peaks and dips, are left out.", "A reflectance is a flat surface's at normal incidence, and the colour is that of its mirror reflection in daylight. They and ε are means over polarisations. The film is free-standing and has that mean ε, and the sunlight is AM1.5G. The sphere is far smaller than the wavelength, and a value for a range is a mean over photon energy. The dip is the lowest clear local minimum from 390 to 750 nm, and its place is only rough.", "The lowest plasmon is taken as the first energy at which ε₁ rises through zero with an ε₂ under 2, or under 5 if that zero is sharp. The strongest peak of energy loss can lie far higher. Over 8 eV ε₁ often grazes zero, so the plasmon can be many eV wide, and another zero could have counted. Its energy hasn't been tested against measurement."], "structure": {"cell": {"a": 7.456, "b": 4.303, "c": 12.508}, "sites": [["Ba", "2a", 0, 0, 0], ["Ba", "2b", 0.5, 0, 0.0843], ["Pd", "2a", 0, 0, 0.2655], ["Au", "2b", 0.5, 0, 0.8138], ["Al", "4c", 0.1821, 0, 0.7286], ["Al", "4c", 0.3084, 0, 0.354]], "relaxed_in": "r²SCAN", "starting_structure": "a calculated one from the Open Quantum Materials Database"}, "values": {"unscreened_plasma_energy_of_free_electrons_eV": 3.78, "least_unscreened_plasma_energy_over_polarisations_eV": 2.85, "polarisation_of_plasmon_and_onset": "along b", "lowest_plasmon_eV": 10.89, "interband_onset_eV": null, "reflectance_percent": {"450 nm": 41, "550 nm": 43, "633 nm": 48, "650 nm": 49}, "permittivity_at_633_nm": {"ε1": -1.8, "ε2": 11}, "dip_in_reflectance": {"wavelength_nm": 410, "reflectance_percent": 38}, "interband_ε2": {"0.5 eV": 46, "0.75 eV": 48, "1 eV": 25, "1.25 eV": 19, "1.5 eV": 13, "2 eV": 11, "3 eV": 9.1, "5 eV": 5.3}, "plasmonic_quality_−ε1/ε2_at_633_nm": 0.16, "colour_CIELAB": {"L*": 72, "a*": 3, "b*": 3, "C*": 5}, "sunlight_absorbed_by_an_opaque_piece_percent": 45, "daylight_through_a_10_nm_film_percent": 40, "width_of_hyperbolic_range_eV": 0.0, "absorption_of_a_small_sphere_in_water_um2_per_um3": {"400 to 700 nm": 23, "700 to 1350 nm": 8.0}, "mean_interband_ε2_from_800_to_2500_nm": 29}, "ground_state": {"method": "r²SCAN", "program": "dft", "energy_above_hull_meV_per_atom": 11, "magnetic_order": "none"}, "notes_on_the_results": {"notes": ["The free electrons' plasma energy is 3.78 eV (3.9 along a, 4.4 along b and 2.8 along c). The plasmon is given for light polarised along b, where the crystal conducts best. That polarisation's ε₁ first rises through zero at 2.97 eV, but with an ε₂ of 8.3 that is too damped to count as a plasmon. The lowest zero that is sharp, or has little loss, is the plasmon at 10.89 eV.", "For light polarised along b, the ε₂ of the transitions between bands is already over 1 at 0.3 eV, the lowest energy that is looked at, so no onset is given. A clear window, in which it stays under 1 just above the plasmon, is looked for only where the plasmon lies under 5 eV.", "At 633 nm, depending on the polarisation, it reflects 46% along a, 52% along b and 44% along c, a contrast of 8 points.", "The absorption of a small sphere of it in water has no strong, clear peak between 0.5 and 5 eV, but rises to 96 μm² per μm³ by 5 eV. The sphere's plasmon needs ε₁ near −3.5 and a small ε₂.", "From 3.18 eV to 5.10 eV, ε₁ is negative for one polarisation and positive for another, and that is the widest of several such stretches. But to count as hyperbolic it has to be larger in size than ε₂ in both, and no such range is 0.05 eV wide. Within that stretch it comes nearest at 4.28 eV, where ε is −4.2 + 6.3i along a, −2.9 + 8.7i along b and 1.7 + 5.9i along c."]}, "run_times": {"this_property": ["r²SCAN single point with independent-particle optics (8 atoms, 300 k-points, 107 bands, k·p interpolation between the k-points): 2.2 min on 4 vCPUs (AMD EPYC)."]}}